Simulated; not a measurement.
{"formula": "K3Cu8S6", "space_group": "C2/m", "property": "relaxed structure and formation energy", "method": {"name": "r²SCAN", "program": "dft", "known_error": "On compounds other than oxides and halides in our tests, it missed measured formation enthalpies by 0.06 eV per atom and volumes by 1.6% on average. Its competing phases and elements may have used one too. Put on one zero, their energies agreed within 0.13 meV per atom in nine of ten, but about one magnetic run in fifty ended in another state."}, "notes": ["The hull is built from a list of measured and predicted phases of these elements, in the same method. Most of those were relaxed by a learned potential and then loosely by DFT, which in a few left the potential's cell as it was.", "In our tests the cohesive energies of 22 transition metals missed by 0.4 eV per atom on average, and a compound carries its elements' errors in proportion.", "The states at the Fermi level are averaged over about 0.1 eV.", "A label such as K1 counts that element's sites, in the structure's order.", "The formation energy is relative to bcc K, fcc Cu and orthorhombic S₈.", "Our list of phases has no other structure of this formula, so none was compared."], "values": {"formation_energy_eV_per_atom": -0.611, "energy_above_hull_meV_per_atom": 16, "cohesive_energy_eV_per_atom": 3.64, "band_gap_eV": 0.0, "states_at_fermi_level_per_eV_per_atom": 0.34, "unenhanced_sommerfeld_coefficient_mJ_per_K2_per_mol_of_atoms": 0.8, "density_g_per_cm3": 4.36, "volume_Å3_per_atom": 18.31, "magnetic_order": "none", "dimensions_of_bonding": 3, "is_polar": false, "nearest_neighbours_Å": {"Cu–S": 2.2, "K–S": 3.2}, "neighbours": {"K1": "8 S (4 at 3.33 and 4 at 3.39 Å) [KS₈ cube]", "K2": "7 S (6 at 3.20 to 3.22 and 1 at 3.78 Å), 7 Cu at 3.66 to 3.86 Å and 3 K (1 at 3.73 and 2 at 3.83 Å) [1 more S at 4.54 Å]", "Cu1": "3 S (2 at 2.33 and 1 at 2.36 Å) and 7 Cu at 2.58 to 2.84 Å", "Cu2": "4 S (1 at 2.36, 2 at 2.37 and 1 at 2.43 Å) and 4 Cu (2 at 2.64 and 2 at 2.87 Å) [CuS₄ tetrahedron, angles 105 to 116°]", "Cu3": "4 S (1 at 2.20, 1 at 2.28 and 2 at 2.74 Å) and 5 Cu (1 at 2.53, 2 at 2.58 and 2 at 2.64 Å) [CuS₄ tetrahedron, uneven bonds, angles 89 to 126°]", "Cu4": "3 S (1 at 2.25 and 2 at 2.34 Å) and 5 Cu (1 at 2.53, 2 at 2.67 and 2 at 2.84 Å)", "S1": "6 Cu (4 at 2.34 to 2.43 and 2 at 2.74 Å) and 3 K (2 at 3.21 and 1 at 3.78 Å)", "S2": "4 Cu (1 at 2.20, 1 at 2.36 and 2 at 2.37 Å) and 4 K (2 at 3.20 and 2 at 3.33 Å)", "S3": "4 Cu (1 at 2.25, 1 at 2.28 and 2 at 2.33 Å) and 4 K (2 at 3.22 and 2 at 3.39 Å)"}, "shortest_distances_of_other_pairs_Å": {"K–Cu": 3.49}, "lowest_mixture_of_other_formulas": [{"formula": "KCu3S2", "space_group": "P-3m1", "share_of_atoms": 0.706, "formation_energy_eV_per_atom": -0.597, "structure_is_by_analogy": true}, {"formula": "KCu2S2", "space_group": "I4/mmm", "share_of_atoms": 0.294, "formation_energy_eV_per_atom": -0.7, "structure_is_from": "the Materials Project"}], "energy_above_that_mixture_meV_per_atom": 16}, "measured": ["Measured at an unlisted temperature: a = 17.332 Å, b = 3.830 Å, c = 9.889 Å and β = 104.12° (Zeitschrift für Naturforschung B 34, 675, 1979; COD 7221195). The relaxed volume is 2.2% smaller. In the measured cell, the relaxed fractional coordinates put every atom within 0.30 Å of its measured place. One Cu atom's 4 nearest Cu in the measured crystal lie at a mean of 2.67 Å, and in the relaxed one the same atoms lie at a mean of 2.76 Å. Either the calculation or the measurement may be at fault, since published coordinates are often much less sure than the cell.", "Measured: density 4.24 g/cm³ (monoclinic, X-ray density).", "Measured: volume 18.72 Å³/atom (diffraction)."], "structure": {"cell": {"a": 17.29, "b": 3.829, "c": 9.822, "beta": 106.74}, "sites": [["K", "2a", 0, 0, 0], ["K", "4i", 0.1925, 0, 0.2941], ["Cu", "4i", 0.0143, 0, 0.6394], ["Cu", "4i", 0.1964, 0, 0.9119], ["Cu", "4i", 0.4066, 0, 0.2048], ["Cu", "4i", 0.4105, 0, 0.464], ["S", "4i", 0.1529, 0, 0.6535], ["S", "4i", 0.339, 0, 0.9775], ["S", "4i", 0.4564, 0, 0.703]], "relaxed_in": "r²SCAN", "before_relaxation": {"source": "a measured one from the Crystallography Open Database", "space_group": "C2/m", "cell": {"a": 17.332, "b": 3.83, "c": 9.889, "beta": 104.12}, "sites": [["K", "2a", 0, 0, 0], ["K", "4i", 0.189, 0, 0.2991], ["Cu", "4i", 0.0181, 0, 0.6466], ["Cu", "4i", 0.2033, 0, 0.9374], ["Cu", "4i", 0.3914, 0, 0.2131], ["Cu", "4i", 0.4092, 0, 0.4761], ["S", "4i", 0.1552, 0, 0.6414], ["S", "4i", 0.3442, 0, 0.9819], ["S", "4i", 0.463, 0, 0.7083]]}}, "notes_on_the_results": {"notes": ["DFT reaches this structure both by itself and after a learned potential has taken the relaxation's first steps. No distortion of lower symmetry was looked for, except any that an order of spins or orbitals brings, so the crystal may be unstable against one.", "Through its 3 to 4 S, each Cu shares edges with 1 to 5 Cu, and corners with 6 to 11 Cu (Cu–S–Cu 69 to 129°). That count leaves out K.", "The KCu₃S₂ in the mixture lies 23 meV per atom below a measured form, which is in space group C2/m (COD 7221193).", "The relaxed crystal is itself among the listed phases, one from the Materials Project, and the Materials Project or the COD lists a sample in its space group.", "No lower state came from starting with parallel spins."]}, "run_times": {"relaxation_and_ground_state": ["r²SCAN single point, 2 runs (17 atoms, 36 k-points, spin-polarised): 27 to 29 s each on 4 vCPUs (AMD EPYC).", "r²SCAN single point, 4 runs (17 atoms): from 10 s (108 k-points, light settings) to 24 s (375 k-points) on 16 vCPUs (AMD EPYC), summing to 63 s.", "r²SCAN relaxation, 2 runs (17 atoms, 6 steps): 15 s (60 k-points) and 23 s (144 k-points) on 16 vCPUs (AMD EPYC).", "r²SCAN single point with band energies (17 atoms, 160 k-points, bands at 225 k-points): 27 s on 16 vCPUs (AMD EPYC).", "Together these used 38 vCPU-minutes."]}}